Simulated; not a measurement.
{"formula": "Rb2Ag4S3", "space_group": "C2/m", "property": "point defect", "of": {"defect": "F on S's site", "site": ["S", "4i", 0.3614, 0, 0.4596]}, "method": {"name": "HSE06 supercell at one k-point, with the atoms held where r²SCAN left them after a search in PBEsol, and corrected for its size", "program": "VASP 6.6.1, with our DFT code for the band gap and the permittivities, and pydefect 0.10.1 for the correction"}, "notes": ["Only the nearest neighbours are listed, so longer bonds may be left out.", "The remaining notes are on the crystal's structure and ground state.", "r²SCAN puts Cu's and Ag's filled d levels too high, so such a compound's gap is typically 0.6 to 1.1 eV too narrow, and can close."], "caution": "Some of these results are doubtful; see the notes after them.", "values": {"host_band_gap_eV": 0.94, "stable_charges": [1, -1], "further_charges_may_be_stable": true, "transition_levels": [{"charges": "+1/-1", "above_valence_band_eV": 0.86, "below_conduction_band_eV": 0.08}]}, "structure": {"cell": {"a": 18.093, "b": 4.3, "c": 11.851, "beta": 108.39}, "sites": [["Rb", "4i", 0.1688, 0, 0.3407], ["Rb", "4i", 0.3113, 0, 0.1581], ["Ag", "4i", 0.0841, 0, 0.5833], ["Ag", "4i", 0.0873, 0, 0.0079], ["Ag", "4i", 0.4813, 0, 0.8688], ["Ag", "4i", 0.4882, 0, 0.6258], ["S", "4i", 0.0324, 0, 0.7742], ["S", "4i", 0.347, 0, 0.8929], ["S", "4i", 0.3614, 0, 0.4596]], "relaxed_in": "r²SCAN", "starting_structure": "a calculated one from the Materials Project"}, "ground_state": {"method": "r²SCAN", "program": "our DFT code", "energy_above_hull_meV_per_atom": 1, "magnetic_order": "none"}, "notes_on_the_results": {"notes": ["Charges from +1 to −1 were calculated, in a supercell of 54 atoms whose images lie 11.1 Å apart. There, at one mean-value k-point, away from Γ, VASP relaxed 15 defect structures with PBEsol, and then, with r²SCAN, the best at each charge that the defect held. A relaxation stops, often at its first step in the second functional, once it is predicted to gain under 4 meV more in the first or 8 meV in the second, and that gain is counted. One that runs out of steps may have up to 50 meV left. The size correction (after Kumagai and Oba) uses a static permittivity of 8 to 22 by axis, from our DFT code's perturbation theory with r²SCAN. That functional gives this crystal a direct gap of only 0.44 eV, so the permittivity is a rough one, from a coarse k-mesh that avoids the points of high symmetry. Of two sites it is on the one that is lowest at a charge of +1, by 0.48 eV in PBEsol. Its other charges were started only there, and on another site its levels may differ.", "VASP then ran HSE06 on three of the defect's structures and on the perfect cell, with the atoms held. Those are the states that were stable in r²SCAN or might become so, and the hybrid hasn't tested any other charge. The valence-band top is the perfect cell's highest level, moved by r²SCAN's step from its k-point to the true top, and the gap of 0.9 eV is HSE06's by our DFT code.", "As the Fermi level rises through the gap, the defect's charge goes from +1 to −1. (+1/−1) lies 0.86 eV above the valence-band top and 0.08 eV below the conduction-band bottom. It takes more than one electron at once, but there the charge 0 lies 0.06 eV higher by a hydrogen-like estimate, so near that a negative U isn't shown.", "Counting from the valence-band top, the study from r²SCAN's energies, in the same gap, has (+1/−1) at 0.83 eV.", "At a charge of +1, it has 1 Ag at 2.13 Å and 3 Rb at 2.75 Å, where S had 4 Ag at 2.48 to 3.19 Å and 4 Rb at 3.32 to 3.40 Å (of which 1 Rb is now 4.25 Å away and 3 Ag are now 3.59 to 4.05 Å away), and lies 0.8 Å off the site, and 5 Ag atoms have moved 0.7 to 0.9 Å off their sites. At a charge of −1, it has 1 Ag at 2.20 Å and 3 Rb at 2.63 Å, where S had 4 Ag at 2.48 to 3.19 Å and 4 Rb at 3.32 to 3.40 Å (of which 1 Rb is now 4.60 Å away and 3 Ag are now 4.04 to 4.80 Å away), and lies 1.6 Å off the site, and one Ag atom has moved 1.6 Å towards the defect's site.", "It didn't settle on every site, so a lower one may have been missed.", "The level (+1/−1) lies so near the conduction-band bottom that the charge −1 may not be stable."], "on_the_method": {"known_error": "Twenty donors' levels were 0.13 eV from measured ones on average, but the eight deeper than 0.1 eV were 0.3 off and the worst 1.2."}}, "run_times": {"this_property": ["Our DFT code, r²SCAN single point (18 atoms, 24 k-points): 15 s on 4 vCPUs (AMD EPYC).", "Our DFT code, HSE06 single point, 2 runs (18 atoms, 60 k-points): 3.3 to 4.1 min each on 32 vCPUs (AMD EPYC).", "Our DFT code, r²SCAN single point with band energies (18 atoms, 60 k-points, bands at 4 k-points): 25 s on 4 vCPUs (AMD EPYC).", "Our DFT code, r²SCAN DFPT permittivity and Born charges with their ground state (18 atoms, 25 k-points): 4.7 min on 16 vCPUs (AMD EPYC).", "Our DFT code, r²SCAN DFPT Γ-point phonons with their ground state (18 atoms, 25 k-points): 23 min on 16 vCPUs (AMD EPYC).", "pydefect, finite-size charge corrections, 16 runs: 2 to 3 s each on 4 vCPUs (AMD EPYC), summing to 44 s.", "Its runs, timed or not, include those on the perfect crystal, and the semilocal search for the defect's structures."]}}